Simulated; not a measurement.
{"material": "amorphous SiO₂/largely crystalline HfO₂ with an oxide layer of 75% Sm and 25% Al", "family": "dipole layers between amorphous silica and largely crystalline hafnia", "design": {"dopant": "Sm", "codopant": "Al", "share": 25}, "added_cations_1e14_per_cm2": {"Al": 1.81, "Sm": 5.44}, "method": "Learned potentials made this structure. NEP89 quenched the two films, and PET-MAD relaxed them, and then, with every mass set to 25 u, melted the middle of the stack at 5000 K, held it at 3200 K for 4.5 ps, cooled it to 1400 K in 9 ps and then to 100 K, and relaxed it. r²SCAN in our DFT code at 500 eV (PAW, Γ point, dipole correction) then relaxed it for up to 12 steps, towards 0.12 eV/Å. Atoms tagged 0 stayed where the potentials put them, and those tagged 2 moved as one body. The undoped stacks' and crystalline oxides' values were calculated beforehand in our DFT code, with the same PAW files. A threshold shift is the vacuum step of a blank, which is the same stack with a layer of HfO₂, less this stack's. The learned potential is poor for open 4f shells, so it melted Y in place of Sm, and only the DFT relaxation tells the two apart. There Sm is trivalent, with its 4f electrons held in the core, so their levels are left out of the gap.", "check_against_measurements": "This method missed its check: for six elements, differences between mean shifts were 0.32 V off, where 0.25 was allowed and predicting no change gives 0.44. That supports a large change's direction, and not its size. The other quantities are unchecked. Measured with Al alone, in other stacks: +40 mV for each 10¹⁴/cm² (Suarez-Segovia et al., IEEE Electron Device Letters), and +0.12 V for 0.56 nm of its oxide (Zheng et al., IEEE Transactions on Electron Devices, 2022). No measured shift was compared for Sm.", "limits": "There is no silicon channel, gate metal or fixed charge, and the layer was put at the interface by hand. The potentials have no explicit long-range electrostatics. PET-MAD's energies favour large dipoles more than r²SCAN's do, so it probably exaggerates differences between layers. The slab's free faces can set its gap. The melt's height is fixed by an assumed volume for each oxide, which the added thickness mostly repeats.", "note": "This is one small glass. Its step scatters from glass to glass by 0.6 to 1.2 V, depending on the layer, so only the mean of many is a prediction. A state's shares are as our DFT code divides it among the atoms, and another division would give other shares.", "caution": "Some of these results are doubtful; see the notes after them.", "zero_of_the_shifts": "The blank only adds HfO₂ to HfO₂, which should shift nothing, yet its vacuum step lies 0.26 ± 0.05 V from that of the stack with no layer, for an unknown cause. So the zero of these shifts is unsure by about that much, and those from the blank were mostly more negative than the measured ones.", "threshold_shift_of_all_cells_V": {"mean": -0.41, "standard_error": 0.08, "cells": 128, "mean_from_the_stack_with_no_layer": -0.145}, "r2SCAN": {"vacuum_step_hafnia_less_silica_eV": -1.639, "slab_gap_eV": 4.174, "highest_filled_state_shares": {"Si": 0.0, "O": 0.93, "Hf": 0.02, "Sm": 0.05, "Al": 0.0}, "lowest_empty_state_shares": {"Si": 0.0, "O": 0.39, "Hf": 0.6, "Sm": 0.0, "Al": 0.0}, "threshold_shift_V": -0.194, "largest_force_left_eV_per_angstrom": 0.433, "dopants": {"Al": {"effective_coordination_number": 4.45, "oxygen_bond_angstrom": 1.789, "share_of_its_oxygens_on_Si": 0.11, "share_of_its_oxygens_on_Hf": 0.56}, "Sm": {"effective_coordination_number": 4.85, "oxygen_bond_angstrom": 2.291, "share_of_its_oxygens_on_Si": 0.43, "share_of_its_oxygens_on_Hf": 0.57}}, "Si_O_Si_bridges": 43, "oxygens_on_one_Si": 10, "O_O_bonds": 0}, "structure_from_the_learned_potentials": {"cell_angstrom": [10.5, 10.5, 29.0], "elements": "Si O O O O Si O Si O O O O O O O O Si O O O O Si Si O Si Si Si Si O O O O O O O O O Si O O O Si Si O O O Si O Si Si Si Si O O Si O O O O O O O Si Si O O Si Si O Si O O Hf O O O Hf O O Hf O Hf Hf Hf O O O Hf Hf Hf O O O O O O O O O O O Hf O Hf Hf O O O Hf Hf O Hf O Hf O O O O O Hf Hf O O O O O Hf O O O O Hf Hf O Hf O O O O O O O Hf Hf O Sm O Al O O O O O O Sm O O Sm Al Sm O O Sm Sm", "tags": "11111001100110100000000001110111011111111100100110011011011010110000000121211111112121121212121212212222112111111121222221222111221221112222122211111111111111111111", "positions_angstrom": [[2.84, 0.457, 11.044], [8.099, 3.19, 9.891], [7.871, 1.547, 14.022], [2.712, 9.934, 12.314], [5.426, 3.132, 10.312], [8.188, 0.898, 6.72], [1.486, 5.811, 5.071], [4.198, 3.273, 11.437], [10.038, 8.214, 12.474], [5.612, 6.841, 7.068], [10.018, 4.666, 8.33], [0.006, 3.471, 11.126], [2.97, 7.327, 11.534], [2.063, 1.444, 7.691], [8.785, 9.044, 10.242], [3.98, 1.221, 5.742], [5.26, 0.381, 6.313], [0.76, 6.857, 7.386], [5.217, 0.581, 7.914], [10.128, 4.132, 5.824], [8.543, 2.496, 7.047], [6.962, 6.324, 7.866], [1.515, 7.2, 5.98], [6.756, 0.891, 5.908], [4.861, 9.972, 9.022], [2.388, 5.856, 11.073], [9.487, 2.442, 10.396], [8.888, 0.7, 13.014], [9.312, 0.175, 5.746], [3.52, 4.703, 11.024], [9.297, 5.435, 12.312], [6.859, 4.826, 11.589], [3.102, 7.544, 6.194], [1.642, 0.139, 9.988], [4.783, 3.287, 12.92], [3.069, 2.045, 11.34], [6.268, 9.396, 9.623], [2.995, 8.376, 12.81], [4.201, 0.033, 10.327], [10.253, 1.645, 9.181], [6.548, 5.338, 9.115], [8.271, 1.59, 15.655], [1.259, 4.335, 5.785], [4.125, 8.691, 8.329], [1.621, 5.849, 9.629], [7.865, 5.227, 7.001], [2.407, 1.551, 6.061], [7.957, 9.86, 12.615], [7.763, 5.822, 12.44], [0.943, 5.465, 8.208], [9.067, 4.085, 7.08], [7.735, 9.16, 9.018], [7.269, 5.561, 13.97], [0.387, 9.993, 7.61], [8.686, 8.565, 11.78], [6.922, 6.047, 16.632], [1.448, 0.438, 5.365], [9.077, 1.415, 11.592], [8.077, 8.028, 14.843], [7.754, 7.709, 8.299], [10.194, 0.23, 13.832], [8.077, 10.421, 8.065], [0.099, 4.469, 12.419], [6.738, 4.086, 10.153], [0.643, 8.482, 5.428], [5.111, 9.277, 5.989], [0.287, 9.986, 5.987], [4.492, 8.036, 6.872], [2.027, 2.975, 5.327], [0.948, 0.635, 8.612], [1.867, 4.512, 7.288], [1.356, 5.451, 12.235], [8.337, 9.715, 22.39], [1.943, 7.954, 13.98], [4.456, 9.708, 23.876], [8.428, 6.299, 20.26], [9.945, 0.82, 19.759], [8.491, 0.931, 18.386], [0.681, 9.51, 19.52], [9.88, 7.942, 19.804], [8.643, 8.068, 18.116], [4.528, 1.104, 19.837], [0.502, 0.953, 23.487], [1.995, 9.716, 17.88], [7.222, 0.966, 22.107], [0.369, 6.246, 19.633], [4.376, 2.904, 15.858], [5.754, 0.961, 23.501], [7.408, 9.75, 17.704], [3.094, 6.199, 22.396], [3.304, 8.103, 17.914], [1.648, 9.701, 23.915], [6.024, 9.727, 16.137], [4.457, 6.202, 23.878], [0.495, 2.672, 19.982], [1.649, 6.198, 23.915], [1.811, 2.904, 16.232], [6.902, 6.214, 23.929], [1.652, 2.699, 23.914], [3.259, 6.238, 20.301], [4.507, 4.458, 21.913], [0.505, 7.951, 23.492], [4.503, 0.956, 21.915], [0.504, 4.451, 23.491], [1.764, 2.726, 18.423], [3.197, 2.706, 20.264], [4.46, 2.71, 23.87], [0.277, 4.104, 17.923], [0.238, 4.35, 15.835], [4.393, 7.838, 19.625], [0.78, 9.03, 16.497], [4.241, 4.521, 19.776], [4.35, 5.456, 15.459], [9.839, 4.526, 19.702], [9.75, 0.965, 21.903], [9.594, 2.483, 15.885], [9.754, 7.96, 21.908], [4.507, 7.95, 21.918], [9.707, 9.714, 23.861], [5.753, 4.461, 23.503], [8.34, 6.214, 22.396], [1.894, 5.484, 15.917], [7.225, 7.962, 22.11], [6.902, 2.712, 23.923], [6.899, 9.712, 23.92], [8.137, 4.477, 18.453], [7.279, 6.478, 18.505], [3.256, 4.196, 18.061], [1.976, 0.951, 22.099], [9.708, 6.209, 23.869], [5.65, 2.964, 19.562], [8.338, 2.715, 22.392], [3.093, 9.702, 22.398], [3.686, 9.708, 20.181], [7.346, 2.618, 18.582], [9.706, 6.05, 15.502], [9.751, 4.463, 21.907], [1.98, 7.949, 22.106], [7.224, 4.468, 22.112], [1.976, 4.45, 22.101], [6.167, 8.339, 18.76], [9.71, 2.711, 23.863], [5.755, 7.958, 23.505], [3.092, 2.702, 22.393], [3.256, 1.077, 18.306], [6.426, 9.055, 14.122], [8.679, 9.711, 20.314], [3.213, 4.223, 16.226], [8.495, 2.641, 20.261], [5.974, 0.654, 18.485], [5.544, 5.954, 19.318], [7.527, 7.397, 12.03], [4.408, 8.289, 13.673], [0.211, 3.768, 13.851], [0.823, 0.952, 15.612], [2.808, 10.459, 16.055], [0.72, 1.001, 17.927], [10.312, 8.244, 14.632], [8.006, 6.384, 15.364], [5.733, 4.003, 14.65], [7.011, 2.332, 16.405], [8.534, 0.044, 16.066], [4.649, 0.94, 16.538], [3.2, 7.264, 15.682]]}, "structure_after_r2SCAN": {"cell_angstrom": [10.5, 10.5, 29.0], "elements": "Si O O O O Si O Si O O O O O O O O Si O O O O Si Si O Si Si Si Si O O O O O O O O O Si O O O Si Si O O O Si O Si Si Si Si O O Si O O O O O O O Si Si O O Si Si O Si O O Hf O O O Hf O O Hf O Hf Hf Hf O O O Hf Hf Hf O O O O O O O O O O O Hf O Hf Hf O O O Hf Hf O Hf O Hf O O O O O Hf Hf O O O O O Hf O O O O Hf Hf O Hf O O O O O O O Hf Hf O Sm O Al O O O O O O Sm O O Sm Al Sm O O Sm Sm", "tags": "11111001100110100000000001110111011111111100100110011011011010110000000121211111112121121212121212212222112111111121222221222111221221112222122211111111111111111111", "positions_angstrom": [[2.786, 0.444, 10.98], [7.994, 3.182, 9.634], [7.368, 1.474, 13.825], [2.611, 9.985, 12.288], [5.297, 3.157, 10.127], [8.188, 0.898, 6.72], [1.486, 5.811, 5.071], [4.098, 3.232, 11.276], [9.866, 8.23, 12.503], [5.612, 6.841, 7.068], [10.018, 4.666, 8.33], [-0.235, 3.523, 11.083], [2.829, 7.319, 11.571], [2.063, 1.444, 7.691], [8.823, 9.055, 10.195], [3.98, 1.221, 5.742], [5.26, 0.381, 6.313], [0.76, 6.857, 7.386], [5.217, 0.581, 7.914], [10.128, 4.132, 5.824], [8.543, 2.496, 7.047], [6.962, 6.324, 7.866], [1.515, 7.2, 5.98], [6.756, 0.891, 5.908], [4.861, 9.972, 9.022], [2.282, 5.837, 11.116], [9.34, 2.468, 10.274], [8.502, 0.735, 12.808], [9.312, 0.175, 5.746], [3.458, 4.723, 11.074], [9.162, 5.472, 12.524], [6.888, 4.653, 11.509], [3.102, 7.544, 6.194], [1.614, 0.044, 9.943], [4.725, 3.038, 12.72], [2.922, 2.061, 11.127], [6.27, 9.403, 9.608], [2.884, 8.43, 12.793], [4.182, 0.008, 10.336], [10.255, 1.655, 9.178], [6.48, 5.374, 9.095], [7.657, 1.646, 15.493], [1.259, 4.335, 5.785], [4.125, 8.691, 8.329], [1.576, 5.834, 9.647], [7.865, 5.227, 7.001], [2.407, 1.551, 6.061], [7.71, 9.84, 12.389], [7.598, 5.81, 12.356], [0.943, 5.465, 8.208], [9.067, 4.085, 7.08], [7.74, 9.16, 9.008], [6.85, 5.679, 13.806], [0.387, 9.993, 7.61], [8.556, 8.54, 11.711], [6.226, 6.391, 16.436], [1.448, 0.438, 5.365], [8.733, 1.496, 11.428], [7.811, 8.101, 14.645], [7.754, 7.709, 8.299], [9.775, 0.335, 13.661], [8.077, 10.421, 8.065], [-0.084, 4.438, 12.42], [6.653, 4.052, 10.028], [0.643, 8.482, 5.428], [5.111, 9.277, 5.989], [0.287, 9.986, 5.987], [4.492, 8.036, 6.872], [2.027, 2.975, 5.327], [0.948, 0.635, 8.612], [1.867, 4.512, 7.288], [1.221, 5.37, 12.238], [7.59, 9.829, 22.249], [1.856, 8.022, 13.98], [3.709, 9.822, 23.735], [7.708, 6.388, 20.125], [9.289, 0.937, 19.613], [7.907, 1.098, 18.178], [-0.026, 9.6, 19.462], [9.182, 8.035, 19.682], [7.988, 8.125, 17.995], [3.857, 1.234, 19.717], [-0.245, 1.068, 23.346], [1.355, 9.793, 17.832], [6.475, 1.08, 21.966], [-0.331, 6.346, 19.539], [3.664, 2.9, 15.503], [5.007, 1.075, 23.359], [6.766, 9.812, 17.787], [2.347, 6.313, 22.255], [2.662, 8.192, 17.892], [0.9, 9.815, 23.773], [5.309, 9.491, 16.317], [3.71, 6.317, 23.736], [-0.222, 2.798, 19.888], [0.902, 6.313, 23.774], [1.241, 2.971, 16.224], [6.155, 6.329, 23.787], [0.905, 2.814, 23.772], [2.575, 6.334, 20.182], [3.76, 4.573, 21.771], [-0.242, 8.066, 23.35], [3.756, 1.07, 21.774], [-0.243, 4.566, 23.349], [1.121, 2.833, 18.345], [2.49, 2.816, 20.124], [3.712, 2.825, 23.728], [-0.35, 4.209, 17.828], [-0.266, 4.38, 15.754], [3.725, 7.943, 19.57], [0.057, 9.248, 16.472], [3.565, 4.637, 19.621], [3.875, 5.42, 15.381], [9.138, 4.632, 19.558], [9.002, 1.08, 21.762], [8.997, 2.482, 15.751], [9.007, 8.074, 21.766], [3.76, 8.065, 21.777], [8.96, 9.829, 23.72], [5.006, 4.575, 23.361], [7.593, 6.329, 22.255], [1.337, 5.604, 15.73], [6.478, 8.077, 21.969], [6.155, 2.826, 23.781], [6.152, 9.827, 23.778], [7.436, 4.591, 18.259], [6.59, 6.574, 18.356], [2.673, 4.258, 17.893], [1.229, 1.065, 21.958], [8.961, 6.324, 23.728], [4.965, 3.088, 19.417], [7.591, 2.83, 22.25], [2.346, 9.816, 22.256], [2.957, 9.839, 20.053], [6.679, 2.713, 18.447], [9.038, 5.946, 15.568], [9.004, 4.577, 21.765], [1.233, 8.064, 21.965], [6.477, 4.582, 21.97], [1.229, 4.565, 21.96], [5.552, 8.433, 18.857], [8.963, 2.825, 23.722], [5.008, 8.073, 23.364], [2.345, 2.817, 22.251], [2.64, 1.179, 18.169], [6.258, 9.459, 14.222], [7.902, 9.845, 20.102], [2.632, 4.284, 16.041], [7.761, 2.765, 20.122], [5.38, 0.797, 18.441], [4.797, 6.057, 19.029], [7.454, 7.307, 11.73], [4.297, 8.412, 13.639], [-0.012, 3.644, 13.814], [0.352, 0.988, 15.423], [2.275, 10.338, 16.0], [0.133, 1.1, 17.906], [10.17, 7.849, 14.665], [7.433, 6.527, 15.235], [5.34, 3.991, 14.535], [6.39, 2.472, 16.17], [7.572, 0.083, 15.916], [4.066, 0.978, 16.399], [3.254, 7.474, 15.688]]}, "notes_on_the_results": {"known_limit": "Where our DFT code holds a lanthanide's 4f shell in the core, it uses pslibrary's PAW files with an added f projector. That projector was set by agreement with VASP, so a repeat in VASP isn't wholly independent. "}, "run_times": ["melt and quench of 2 cells with the learned potential PET-MAD, 64 runs (164 atoms): 2,030 to 4,439 s each on 4 vCPUs (AMD EPYC, Intel Xeon).", "r²SCAN relaxation in our DFT code, 128 runs (164 atoms): 111 to 1,265 s each on 16 vCPUs (AMD EPYC, Intel Xeon).", "HSE06 single point in our DFT code, 4 runs (164 atoms): 467 to 897 s each on 16 vCPUs (AMD EPYC, Intel Xeon)."]}